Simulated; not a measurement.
{"formula": "LiAgBaF6", "space_group": "P312", "property": "relaxed structure and formation energy", "method": {"name": "r²SCAN", "program": "dft", "known_error": "On oxides and halides in our tests, it missed measured formation enthalpies by 0.07 eV per atom and volumes by 1% on average. Its competing phases and elements may have used any of our builds. Put on one zero, their energies agreed within 0.13 meV per atom in nine of ten, but about one magnetic run in fifty ended in another state."}, "notes": ["A learned potential took the relaxation's first steps, and DFT finished it. No distortion of lower symmetry was looked for, except any that an order of spins or orbitals brings, so the crystal may be unstable against one.", "The hull is built from a list of measured and predicted phases of these elements, in the same method. Most of those were relaxed by a learned potential and then loosely by DFT, which in a few left the potential's cell as it was.", "In our tests the cohesive energies of 22 transition metals missed by 0.4 eV per atom on average, and a compound carries its elements' errors in proportion.", "Through its 6 F, Li shares edges with 3 Ag, and corners with 6 Ba. Through its 6 F, Ag shares edges with 3 Li, and corners with 6 Ba. Through its 6 F, Ba shares corners with 6 Li and 6 Ag.", "The formation energy is relative to bcc Li, fcc Ag, bcc Ba and F₂ molecules.", "Our list of phases has no other structure of this formula, so none was compared.", "Its gap is called direct or indirect in the zone of the magnetic cell, which is twice as large as the crystal's primitive cell and folds its bands.", "r²SCAN can choose the wrong magnetic order, or give one to a crystal that really has none."], "caution": "Some of these results are doubtful; see the notes after them.", "structure": {"cell": {"a": 5.381, "c": 5.642}, "sites": [["Li", "1a", 0, 0, 0], ["Ag", "1c", "1/3", "2/3", 0], ["Ba", "1f", "2/3", "1/3", 0.5], ["F", "6l", 0.037, 0.3285, 0.206]], "relaxed_in": "r²SCAN", "before_relaxation": {"source": "a calculated one from the Alexandria database", "space_group": "P312", "cell": {"a": 5.506, "c": 5.674}, "sites": [["Li", "1a", 0, 0, 0], ["Ag", "1c", "1/3", "2/3", 0], ["Ba", "1f", "2/3", "1/3", 0.5], ["F", "6l", 0.0368, 0.3283, 0.2084]]}}, "values": {"formation_energy_eV_per_atom": -2.619, "energy_above_hull_meV_per_atom": 50, "cohesive_energy_eV_per_atom": 3.93, "band_gap_eV": 1.44, "gap_is_direct": false, "least_direct_gap_eV": 1.47, "density_g_per_cm3": 4.3, "volume_Å3_per_atom": 15.72, "magnetic_order": "antiferromagnetic", "kind_of_order_is_decided_in_this_method": true, "net_moment_μB_per_formula_unit": 0.0, "dimensions_of_bonding": 3, "is_polar": false, "nearest_neighbours_Å": {"Li–F": 2.04, "Ag–F": 2.07, "Ba–F": 2.6}, "neighbours": {"Li": "6 F at 2.04 Å [LiF₆ octahedron, angles 83 to 97°]", "Ag": "6 F at 2.07 Å [AgF₆ octahedron, angles 81 to 97°]", "Ba": "6 F at 2.60 Å [BaF₆ octahedron, angles 84 to 97°]", "F": "1 Li at 2.04 Å, 1 Ag at 2.07 Å and 1 Ba at 2.60 Å"}, "shortest_distances_of_other_pairs_Å": {"Li–Ag": 3.11}, "lowest_mixture_of_other_formulas": [{"formula": "BaAg2F8", "space_group": "I-4", "share_of_atoms": 0.611, "formation_energy_eV_per_atom": -2.065, "structure_is_by_analogy": true}, {"formula": "LiBaF3", "space_group": "Pm-3m", "share_of_atoms": 0.278, "formation_energy_eV_per_atom": -3.796, "structure_is_from": "the Materials Project"}, {"formula": "LiF", "space_group": "Fm-3m", "share_of_atoms": 0.111, "formation_energy_eV_per_atom": -3.171, "structure_is_from": "the Materials Project"}], "energy_above_that_mixture_meV_per_atom": 50}, "notes_on_the_results": {"notes": ["The lowest orders that were compared lie within 1 meV per magnetic atom of each other, so in this method the crystal would order only below about 10 K, if at all, unless other pairs of spins couple more strongly.", "Without a U, the gap in r²SCAN of a compound with moments on an open d shell can be several times too narrow."]}, "run_times": {"relaxation_and_ground_state": ["The learned potential PET-MAD, first guess at the structure, which DFT may not use (9 atoms): 14 s on 4 vCPUs (AMD EPYC).", "r²SCAN single point, 10 runs: from 9 s (9 atoms, 81 k-points, light settings) to 34 s (9 atoms, 7×7×7 k-mesh, spin-polarised) on 4 vCPUs (Intel Xeon), summing to 3.6 min.", "r²SCAN single point (18 atoms, 162 k-points, spin-polarised): 37 s on 16 vCPUs (Intel Xeon).", "r²SCAN relaxation (9 atoms, 81 k-points, spin-polarised, 6 steps): 27 s on 4 vCPUs (Intel Xeon).", "r²SCAN single point with band energies, 3 runs (18 atoms, 162 k-points, spin-polarised): from 39 s (bands at 10 k-points) to 55 s (bands at 68 k-points) on 16 vCPUs (Intel Xeon), summing to 2.3 min.", "Together these used 64 vCPU-minutes."]}}